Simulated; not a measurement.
{"formula": "NaAg2ICl8", "space_group": "P2/m", "property": "orbital make-up of the electronic states", "method": {"name": "r²SCAN+rVV10, with Löwdin's projections of the states", "program": "our DFT code", "known_error": "In our tests on 61 crystals, our DFT code and VASP agreed within 0.05 eV on a centre and 1 point on a share nine times in ten, but another choice of orbitals often changes a share by 10 to 60% of itself, and typically moves a centre by 0.1 eV, or by 0.3 for an early metal's d and 0.7 for a metal's p."}, "notes": ["Our DFT code projects the states on free atoms' orbitals, made orthogonal by Löwdin's method, and our own script averages over energy, so counts and shares are approximate.", "A shell's centre is the mean energy of the middle 80% of its filled states, over all its element's atoms, and its marks are the means around their 10% and 90% points. Its count includes its share of the bonds, so a formally empty shell has one too.", "Energies are from the valence-band top, and states are counted down to −12 eV, or −17 for I 5p and Cl 3p. A shell may have gaps between its marks, so its centre is a mean and needn't be a level. Weight in a distant band can pull a mark far out, and the centre too.", "The shares of the highest filled and the lowest empty state are means over any states that are degenerate with them. Those within 0.3 eV can differ, since a flatter band nearby can outweigh that state.", "The rest of the states lies in shells that aren't named, such as most elements' outer s, or in no orbital, as between the atoms. Most metals' empty p shells aren't projected on, so their neighbours' counts and shares take in part of that weight.", "These states are calculated without spin–orbit coupling, which would split I 5p.", "The remaining notes are on the crystal's structure and ground state.", "Without a U, the gap in r²SCAN+rVV10 of a compound with moments on an open d shell can be several times too narrow.", "r²SCAN+rVV10 can choose the wrong magnetic order, or give one to a crystal that really has none."], "caution": "The crystal's structure or ground state is in some doubt; see the notes after the results.", "structure": {"cell": {"a": 6.899, "b": 7.367, "c": 6.59, "beta": 105}, "sites": [["Na", "1a", 0, 0, 0], ["Ag", "2l", 0.5, 0.2523, 0.5], ["I", "1b", 0, 0.5, 0], ["Cl", "2m", 0.2735, 0, 0.54], ["Cl", "2n", 0.28, 0.5, 0.5575], ["Cl", "4o", 0.2699, 0.2622, 0.0412]], "relaxed_in": "r²SCAN+rVV10", "starting_structure": "a calculated one from the Alexandria database"}, "values": {"filled_shells": {"Ag 4d": {"electrons_per_atom": 9.5, "centre_eV": -3.17, "lower_mark_eV": -4.7, "upper_mark_eV": -1.2}, "I 5p": {"electrons_per_atom": 3.9, "centre_eV": null, "lower_mark_eV": null, "upper_mark_eV": -0.4}, "Cl 3p": {"electrons_per_atom": 5.4, "centre_eV": -2.34, "lower_mark_eV": -4.6, "upper_mark_eV": -0.9}}, "shares_within_0.3_eV_of_the_valence_band_top_percent": {"Cl 3p": 66, "Ag 4d": 24, "I 5p": 9, "the rest": 1}, "shares_within_0.3_eV_of_the_conduction_band_bottom_percent": {"Cl 3p": 63, "Ag 4d": 35, "the rest": 2}, "shares_of_the_highest_filled_state_percent": {"Cl 3p": 72, "Ag 4d": 27, "the rest": 1}, "shares_of_the_lowest_empty_state_percent": {"Cl 3p": 61, "Ag 4d": 37, "the rest": 2}}, "ground_state": {"method": "r²SCAN+rVV10", "program": "our DFT code", "energy_above_hull_meV_per_atom": 37, "magnetic_order": "antiferromagnetic"}, "notes_on_the_results": {"notes": ["Part of I 5p lies far down, among the s bands, which pull its lower mark down to −9.2 eV, and can pull its centre too, which comes out at −4.01 eV, so neither is given as a value.", "The remaining notes are on the crystal's structure and ground state.", "The crystal's relaxation moved far from the starting structure."]}, "run_times": {"this_property": ["Our DFT code, r²SCAN+rVV10 single point with density of states (24 atoms, 80 k-points, 441-point k-mesh for the density of states, spin-polarised): 6.4 min on 16 vCPUs (Intel Xeon)."]}}